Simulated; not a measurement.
{"material": "amorphous Sc₂O₃ on GaAs", "family": "amorphous insulators on silicon, germanium and other cubic channels", "design": {"channel": "GaAs", "host": "Sc", "guest": "Sc", "share": 0.3, "nitrogen": 0}, "what": "one periodic stack of amorphous Sc₂O₃ and GaAs(001), with two interfaces", "formula": "Ga48Sc54As40O93", "method": "A stack is periodic, with two abrupt interfaces on GaAs(001), and has no native oxide, interlayer, hydrogen or fixed charge. Both of the channel's faces end in Ga. The insulator has just enough extra anions to take the electrons of the faces' cut bonds. The insulator was melted and quenched between the faces by the learned potential PET-MAD, with every mass set to 25 u, under restraints that keep the channel whole, its back bonds free of anions, the anions apart and the film unpolarised. Then r²SCAN relaxed it for up to about eight steps at one k-point, with the channel's inner planes held, and lined up the two sides by the potentials at their atoms. The insulator's edges are medians over 6 cells of the glass alone, which PET-MAD quenched and r²SCAN relaxed. They are from PBE0 with 1/ε∞ of exact exchange, in one snapshot of PET-MAD's zero-point and 300 K vibrations. The channel's edges are HSE06's at r²SCAN's lattice, with the valence edge raised as spin–orbit coupling raises r²SCAN's. The code is our DFT code, but for the channel's lattice and spin–orbit shift and the glass's ε∞, which are VASP's.", "check_against_measurements": {"summary": "This method failed its check, against internal photoemission from one group on 12 channels and photoemission from seven groups on silicon. Between channels, a change in the insulator's conduction edge over the channel's valence edge was 0.68 eV off (root mean square), where 0.5 was allowed and predicting no change gives 0.70. A change of insulator was 0.69 eV off for electrons, against 0.64, and 0.87 for holes, against 0.92. Without silica, both were about twice as far off as predicting no change. Against internal photoemission, the conduction edges of insulators other than silica lay 0.5 eV too low on silicon, on average, and 0.5 eV too high on germanium. Barriers for holes were 0.7 eV too high on average, and Al₂O₃'s and HfO₂'s on silicon 0.9 to 2.3 eV too high. Nine of the alloy channels weren't compared, SiGe among them. The channel's gap, which the barrier for electrons subtracts, is unchecked, as are the density, the permittivity and the bonds.", "properties": {}}, "caveats": ["The potential feels no long-range field, and it sets where the ions near the interface end up, and so the interface's dipole. Melting eight pairs again in r²SCAN moved their mean barriers by up to 0.7 eV, and the standard errors leave that out.", "A stack has a gap if r²SCAN gives it over 0.3 eV at its one k-point. The others are averaged in, and the mean is unsound if they are the majority.", "By our own rule, a cell is partly crystallised if its cations' strongest Bragg peak is over half a perfect crystal's. Glassy ones have 0.15 to 0.4 of it, and some lie between.", "The hybrid's gaps of these glasses can miss those of real films by about 2 eV either way. Silica's is 9.9 eV against a measured 8.9 (Afanas'ev and Stesmans, 2000)."], "this_stack": {"electron_barrier_ev": 1.924, "hole_barrier_ev": 2.622, "r2scan_gap_at_one_k_point_ev": 1.572}, "mean_of_all_stacks": {"electron_barrier_ev": 1.903, "hole_barrier_ev": 2.642, "percent_with_a_gap": 100.0}, "partly_crystallised": false, "strongest_bragg_peak_of_the_cations": 0.221, "mean_atom_of_the_channel_faces": {"bonds_to_insulator_anions": 2.0, "bonds_to_insulator_cations": 0.125, "bonds_along_the_face": 0.0, "share_with_under_four_bonds": 0.0}, "largest_force_left_ev_angstrom": 0.088, "quench_ps": 13.8, "structure_from_learned_potential": {"lattice_angstrom": [[11.336, 0.0, 0.0], [0.0, 11.336, 0.0], [0.0, 0.0, 32.499]], "sites_fractional": [["Ga", 0.0024, 0.9698, 0.4311], ["Ga", 0.2638, 0.2735, 0.4394], ["Ga", 0.9799, 0.4986, 0.4372], ["Ga", 0.2719, 0.7631, 0.4402], ["Ga", 0.4868, 0.9843, 0.4466], ["Ga", 0.7812, 0.2716, 0.4364], ["Ga", 0.4976, 0.4852, 0.4318], ["Ga", 0.7801, 0.7791, 0.442], ["As", 0.1241, 0.3823, 0.3958], ["As", 0.3753, 0.123, 0.3988], ["As", 0.137, 0.8613, 0.3897], ["As", 0.3808, 0.6298, 0.3946], ["As", 0.6371, 0.3725, 0.3918], ["As", 0.8815, 0.1197, 0.3947], ["As", 0.6292, 0.883, 0.3988], ["As", 0.8706, 0.6334, 0.3932], ["Ga", 0.0037, 0.2515, 0.3506], ["Ga", 0.2546, 0.0036, 0.35], ["Ga", 0.9993, 0.7465, 0.3479], ["Ga", 0.2502, 0.5024, 0.3504], ["Ga", 0.5, 0.2468, 0.3513], ["Ga", 0.7486, 0.003, 0.3504], ["Ga", 0.5069, 0.7567, 0.3509], ["Ga", 0.7519, 0.5044, 0.3484], ["As", 0.125, 0.125, 0.3052], ["As", 0.375, 0.375, 0.3052], ["As", 0.125, 0.625, 0.3052], ["As", 0.375, 0.875, 0.3052], ["As", 0.625, 0.125, 0.3052], ["As", 0.875, 0.375, 0.3052], ["As", 0.625, 0.625, 0.3052], ["As", 0.875, 0.875, 0.3052], ["Ga", 0.0, 0.0, 0.2616], ["Ga", 0.25, 0.25, 0.2616], ["Ga", 0.0, 0.5, 0.2616], ["Ga", 0.25, 0.75, 0.2616], ["Ga", 0.5, 0.0, 0.2616], ["Ga", 0.75, 0.25, 0.2616], ["Ga", 0.5, 0.5, 0.2616], ["Ga", 0.75, 0.75, 0.2616], ["As", 0.125, 0.375, 0.218], ["As", 0.375, 0.125, 0.218], ["As", 0.125, 0.875, 0.218], ["As", 0.375, 0.625, 0.218], ["As", 0.625, 0.375, 0.218], ["As", 0.875, 0.125, 0.218], ["As", 0.625, 0.875, 0.218], ["As", 0.875, 0.625, 0.218], ["Ga", 0.0, 0.25, 0.1744], ["Ga", 0.25, 0.0, 0.1744], ["Ga", 0.0, 0.75, 0.1744], ["Ga", 0.25, 0.5, 0.1744], ["Ga", 0.5, 0.25, 0.1744], ["Ga", 0.75, 0.0, 0.1744], ["Ga", 0.5, 0.75, 0.1744], ["Ga", 0.75, 0.5, 0.1744], ["As", 0.125, 0.125, 0.1308], ["As", 0.375, 0.375, 0.1308], ["As", 0.125, 0.625, 0.1308], ["As", 0.375, 0.875, 0.1308], ["As", 0.625, 0.125, 0.1308], ["As", 0.875, 0.375, 0.1308], ["As", 0.625, 0.625, 0.1308], ["As", 0.875, 0.875, 0.1308], ["Ga", 0.0049, 0.004, 0.0869], ["Ga", 0.2511, 0.248, 0.0846], ["Ga", 0.9981, 0.5031, 0.0876], ["Ga", 0.2518, 0.7518, 0.0873], ["Ga", 0.508, 0.9979, 0.0849], ["Ga", 0.7476, 0.2497, 0.0854], ["Ga", 0.4968, 0.5005, 0.0882], ["Ga", 0.7517, 0.7504, 0.0864], ["As", 0.1244, 0.388, 0.042], ["As", 0.3829, 0.1191, 0.0396], ["As", 0.1391, 0.885, 0.0433], ["As", 0.3836, 0.6299, 0.0434], ["As", 0.6134, 0.3779, 0.0434], ["As", 0.8865, 0.1321, 0.0421], ["As", 0.6477, 0.8795, 0.038], ["As", 0.8766, 0.628, 0.0423], ["Ga", 0.9791, 0.2899, 0.9983], ["Ga", 0.302, 0.9592, 0.9959], ["Ga", 0.0044, 0.7656, 0.0038], ["Ga", 0.2256, 0.5428, 0.0025], ["Ga", 0.499, 0.2511, 0.9959], ["Ga", 0.8127, 0.9786, 0.9952], ["Ga", 0.529, 0.7357, 0.0001], ["Ga", 0.7439, 0.5002, 0.0023], ["O", 0.0965, 0.2084, 0.7905], ["O", 0.7617, 0.9828, 0.8552], ["O", 0.5685, 0.794, 0.5548], ["Sc", 0.1873, 0.2046, 0.5475], ["O", 0.9834, 0.444, 0.8416], ["Sc", 0.5852, 0.7117, 0.6148], ["O", 0.8589, 0.2469, 0.8128], ["Sc", 0.9592, 0.0279, 0.5192], ["O", 0.3639, 0.1193, 0.6382], ["O", 0.0162, 0.4925, 0.7364], ["Sc", 0.7083, 0.3435, 0.7574], ["O", 0.5184, 0.5203, 0.4866], ["Sc", 0.5055, 0.4023, 0.6847], ["O", 0.9103, 0.8671, 0.4661], ["O", 0.4849, 0.0134, 0.8855], ["O", 0.9836, 0.5726, 0.4865], ["O", 0.733, 0.139, 0.7595], ["Sc", 0.2239, 0.2414, 0.6482], ["O", 0.4927, 0.5101, 0.8916], ["O", 0.957, 0.9916, 0.799], ["O", 0.0399, 0.5723, 0.904], ["O", 0.4264, 0.8503, 0.828], ["O", 0.909, 0.7959, 0.8752], ["O", 0.2649, 0.5135, 0.9475], ["Sc", 0.8961, 0.9507, 0.9051], ["Sc", 0.2492, 0.1088, 0.7465], ["Sc", 0.6265, 0.6118, 0.9078], ["Sc", 0.5557, 0.1054, 0.7404], ["Sc", 0.0822, 0.5093, 0.6018], ["Sc", 0.7833, 0.1601, 0.6915], ["O", 0.2521, 0.1074, 0.8597], ["Sc", 0.9738, 0.6641, 0.7414], ["Sc", 0.2156, 0.9318, 0.5044], ["Sc", 0.9399, 0.2499, 0.5956], ["O", 0.9972, 0.6043, 0.6443], ["Sc", 0.4976, 0.4297, 0.8326], ["O", 0.9795, 0.4085, 0.5662], ["Sc", 0.689, 0.4439, 0.5986], ["Sc", 0.7913, 0.3788, 0.8504], ["Sc", 0.705, 0.1424, 0.825], ["O", 0.7364, 0.2471, 0.4894], ["O", 0.5476, 0.7626, 0.8896], ["O", 0.0863, 0.6548, 0.5636], ["O", 0.912, 0.0532, 0.7112], ["O", 0.8718, 0.1339, 0.6385], ["Sc", 0.0353, 0.3904, 0.901], ["Sc", 0.6006, 0.8934, 0.842], ["O", 0.4189, 0.8432, 0.9738], ["O", 0.3597, 0.1909, 0.7861], ["O", 0.5071, 0.2697, 0.5389], ["Sc", 0.9522, 0.4197, 0.6837], ["Sc", 0.3991, 0.3848, 0.511], ["O", 0.0572, 0.2492, 0.951], ["Sc", 0.3889, 0.9672, 0.6662], ["Sc", 0.7361, 0.8556, 0.5393], ["Sc", 0.8527, 0.3883, 0.5212], ["O", 0.3277, 0.5117, 0.5469], ["O", 0.7391, 0.5059, 0.5408], ["O", 0.2273, 0.9889, 0.7901], ["O", 0.2843, 0.0543, 0.5465], ["Sc", 0.8609, 0.8533, 0.8179], ["O", 0.3407, 0.3801, 0.666], ["Sc", 0.423, 0.6868, 0.8471], ["Sc", 0.3829, 0.4824, 0.6085], ["O", 0.5821, 0.269, 0.7178], ["Sc", 0.4549, 0.2159, 0.5958], ["O", 0.6996, 0.7893, 0.8056], ["O", 0.744, 0.6321, 0.6239], ["O", 0.7662, 0.552, 0.8762], ["O", 0.8753, 0.7581, 0.5509], ["Sc", 0.6997, 0.6181, 0.7788], ["Sc", 0.1664, 0.1363, 0.9161], ["Sc", 0.8895, 0.7433, 0.6107], ["O", 0.8826, 0.2981, 0.728], ["O", 0.2906, 0.3033, 0.5879], ["O", 0.246, 0.2751, 0.4965], ["O", 0.6304, 0.4943, 0.7342], ["O", 0.4296, 0.2809, 0.8668], ["O", 0.5413, 0.3512, 0.6233], ["Sc", 0.1372, 0.7388, 0.6573], ["O", 0.7858, 0.4217, 0.6599], ["Sc", 0.3952, 0.8809, 0.9127], ["Sc", 0.1824, 0.9519, 0.5941], ["O", 0.772, 0.2895, 0.5725], ["O", 0.0909, 0.032, 0.4743], ["Sc", 0.1794, 0.6517, 0.924], ["O", 0.1896, 0.747, 0.4907], ["Sc", 0.3503, 0.3987, 0.909], ["O", 0.7468, 0.8562, 0.6076], ["O", 0.4058, 0.2817, 0.9496], ["O", 0.36, 0.8886, 0.4656], ["Sc", 0.0172, 0.0405, 0.6622], ["Sc", 0.1038, 0.0539, 0.8268], ["Sc", 0.7109, 0.5722, 0.6834], ["O", 0.7993, 0.6663, 0.7254], ["O", 0.6135, 0.1918, 0.9619], ["O", 0.8906, 0.3764, 0.4573], ["O", 0.0597, 0.3492, 0.6417], ["O", 0.2972, 0.7423, 0.8917], ["O", 0.8769, 0.3247, 0.9003], ["O", 0.5444, 0.5945, 0.814], ["O", 0.5606, 0.0447, 0.8047], ["O", 0.5399, 0.5652, 0.5804], ["O", 0.3101, 0.8398, 0.559], ["Sc", 0.655, 0.1572, 0.5308], ["Sc", 0.2554, 0.6703, 0.5529], ["O", 0.5593, 0.064, 0.5823], ["O", 0.0057, 0.1813, 0.5421], ["Sc", 0.9694, 0.3859, 0.7838], ["O", 0.1168, 0.1158, 0.6113], ["O", 0.0375, 0.0429, 0.8884], ["O", 0.2501, 0.6014, 0.6178], ["O", 0.3236, 0.4536, 0.8319], ["Sc", 0.6129, 0.6155, 0.5233], ["O", 0.9175, 0.8679, 0.9703], ["O", 0.5402, 0.5732, 0.661], ["O", 0.6414, 0.055, 0.6846], ["O", 0.1538, 0.1349, 0.6943], ["O", 0.5193, 0.8699, 0.64], ["O", 0.0747, 0.9144, 0.5443], ["O", 0.8056, 0.4736, 0.791], ["O", 0.1282, 0.6731, 0.9826], ["O", 0.3905, 0.3729, 0.4481], ["O", 0.7031, 0.7407, 0.4894], ["O", 0.7865, 0.023, 0.5345], ["Sc", 0.7733, 0.2293, 0.937], ["O", 0.5435, 0.0192, 0.4991], ["O", 0.9378, 0.696, 0.8012], ["O", 0.2685, 0.0021, 0.9423], ["O", 0.6325, 0.3235, 0.8128], ["O", 0.2497, 0.88, 0.6465], ["O", 0.3997, 0.0283, 0.7236], ["Sc", 0.2715, 0.2822, 0.8305], ["Sc", 0.5183, 0.178, 0.9066], ["Sc", 0.4603, 0.9398, 0.5479], ["Sc", 0.009, 0.7214, 0.5122], ["Sc", 0.65, 0.9834, 0.6289], ["O", 0.0208, 0.8684, 0.633], ["O", 0.8093, 0.0571, 0.945], ["O", 0.8355, 0.3699, 0.9813], ["O", 0.6785, 0.2237, 0.883], ["Sc", 0.3804, 0.0296, 0.822], ["O", 0.0972, 0.7477, 0.7133], ["Sc", 0.9265, 0.6195, 0.8584], ["O", 0.1928, 0.3135, 0.8891], ["O", 0.6345, 0.6167, 0.9717], ["Sc", 0.923, 0.134, 0.7653]]}, "structure_after_r2scan": {"lattice_angstrom": [[11.336, 0.0, 0.0], [0.0, 11.336, 0.0], [0.0, 0.0, 32.499]], "sites_fractional": [["Ga", 0.9968, 0.9613, 0.4303], ["Ga", 0.2673, 0.2727, 0.437], ["Ga", 0.9715, 0.4934, 0.436], ["Ga", 0.259, 0.7615, 0.4376], ["Ga", 0.4777, 0.9766, 0.4471], ["Ga", 0.7734, 0.2665, 0.4358], ["Ga", 0.4992, 0.4878, 0.4302], ["Ga", 0.7714, 0.7743, 0.4408], ["As", 0.1235, 0.3828, 0.3957], ["As", 0.3752, 0.1198, 0.398], ["As", 0.132, 0.8613, 0.387], ["As", 0.3775, 0.6295, 0.394], ["As", 0.6357, 0.372, 0.3902], ["As", 0.8773, 0.1154, 0.3951], ["As", 0.624, 0.8813, 0.3983], ["As", 0.8664, 0.631, 0.3923], ["Ga", 0.0015, 0.2495, 0.3515], ["Ga", 0.2538, 0.0032, 0.3496], ["Ga", 0.996, 0.7439, 0.3473], ["Ga", 0.2497, 0.5014, 0.3502], ["Ga", 0.4984, 0.2456, 0.3511], ["Ga", 0.7464, 0.0008, 0.3504], ["Ga", 0.5045, 0.7552, 0.3508], ["Ga", 0.7508, 0.5021, 0.3476], ["As", 0.125, 0.125, 0.3052], ["As", 0.375, 0.375, 0.3052], ["As", 0.125, 0.625, 0.3052], ["As", 0.375, 0.875, 0.3052], ["As", 0.625, 0.125, 0.3052], ["As", 0.875, 0.375, 0.3052], ["As", 0.625, 0.625, 0.3052], ["As", 0.875, 0.875, 0.3052], ["Ga", 0.0, 0.0, 0.2616], ["Ga", 0.25, 0.25, 0.2616], ["Ga", 0.0, 0.5, 0.2616], ["Ga", 0.25, 0.75, 0.2616], ["Ga", 0.5, 0.0, 0.2616], ["Ga", 0.75, 0.25, 0.2616], ["Ga", 0.5, 0.5, 0.2616], ["Ga", 0.75, 0.75, 0.2616], ["As", 0.125, 0.375, 0.218], ["As", 0.375, 0.125, 0.218], ["As", 0.125, 0.875, 0.218], ["As", 0.375, 0.625, 0.218], ["As", 0.625, 0.375, 0.218], ["As", 0.875, 0.125, 0.218], ["As", 0.625, 0.875, 0.218], ["As", 0.875, 0.625, 0.218], ["Ga", 0.0, 0.25, 0.1744], ["Ga", 0.25, 0.0, 0.1744], ["Ga", 0.0, 0.75, 0.1744], ["Ga", 0.25, 0.5, 0.1744], ["Ga", 0.5, 0.25, 0.1744], ["Ga", 0.75, 0.0, 0.1744], ["Ga", 0.5, 0.75, 0.1744], ["Ga", 0.75, 0.5, 0.1744], ["As", 0.125, 0.125, 0.1308], ["As", 0.375, 0.375, 0.1308], ["As", 0.125, 0.625, 0.1308], ["As", 0.375, 0.875, 0.1308], ["As", 0.625, 0.125, 0.1308], ["As", 0.875, 0.375, 0.1308], ["As", 0.625, 0.625, 0.1308], ["As", 0.875, 0.875, 0.1308], ["Ga", 0.0036, 0.0044, 0.0868], ["Ga", 0.2488, 0.2473, 0.0848], ["Ga", 0.9974, 0.5017, 0.0875], ["Ga", 0.2503, 0.7517, 0.0873], ["Ga", 0.5062, 0.9971, 0.0852], ["Ga", 0.7456, 0.249, 0.0855], ["Ga", 0.4956, 0.5006, 0.0881], ["Ga", 0.7496, 0.7501, 0.0866], ["As", 0.1173, 0.381, 0.0413], ["As", 0.3744, 0.1123, 0.0404], ["As", 0.1327, 0.8811, 0.0432], ["As", 0.3757, 0.6254, 0.0432], ["As", 0.6074, 0.3726, 0.0433], ["As", 0.8787, 0.1265, 0.0418], ["As", 0.6403, 0.8751, 0.0382], ["As", 0.8695, 0.6224, 0.0427], ["Ga", 0.9669, 0.2833, 0.9981], ["Ga", 0.294, 0.9513, 0.9958], ["Ga", 0.9948, 0.7603, 0.0049], ["Ga", 0.215, 0.5383, 0.003], ["Ga", 0.4878, 0.2446, 0.9971], ["Ga", 0.8027, 0.9704, 0.9955], ["Ga", 0.5208, 0.7303, 0.0003], ["Ga", 0.7365, 0.4947, 0.0021], ["O", 0.0634, 0.1884, 0.7878], ["O", 0.7368, 0.9664, 0.8549], ["O", 0.5678, 0.7898, 0.5577], ["Sc", 0.184, 0.2055, 0.5437], ["O", 0.961, 0.4252, 0.8404], ["Sc", 0.541, 0.6939, 0.617], ["O", 0.83, 0.2279, 0.8123], ["Sc", 0.9553, 0.0301, 0.5172], ["O", 0.3366, 0.11, 0.6355], ["O", 0.981, 0.465, 0.7323], ["Sc", 0.6802, 0.3338, 0.7578], ["O", 0.5225, 0.5197, 0.4851], ["Sc", 0.4915, 0.394, 0.6836], ["O", 0.9067, 0.8536, 0.4632], ["O", 0.465, 0.0009, 0.8855], ["O", 0.946, 0.5586, 0.4874], ["O", 0.7047, 0.1128, 0.7598], ["Sc", 0.2074, 0.2467, 0.6469], ["O", 0.4746, 0.4966, 0.8933], ["O", 0.9332, 0.9708, 0.7994], ["O", 0.0202, 0.5545, 0.9039], ["O", 0.3998, 0.8359, 0.8286], ["O", 0.8838, 0.7779, 0.8759], ["O", 0.2475, 0.5042, 0.9479], ["Sc", 0.8739, 0.9348, 0.9048], ["Sc", 0.221, 0.1045, 0.7475], ["Sc", 0.6076, 0.6006, 0.9081], ["Sc", 0.5274, 0.092, 0.7408], ["Sc", 0.0588, 0.5227, 0.602], ["Sc", 0.7484, 0.1458, 0.6941], ["O", 0.2277, 0.0945, 0.8593], ["Sc", 0.9492, 0.6395, 0.7426], ["Sc", 0.2064, 0.9202, 0.5054], ["Sc", 0.9394, 0.2546, 0.5928], ["O", 0.9786, 0.6448, 0.6361], ["Sc", 0.4769, 0.4158, 0.8351], ["O", 0.9669, 0.4095, 0.5645], ["Sc", 0.6712, 0.4118, 0.5946], ["Sc", 0.7672, 0.3606, 0.8507], ["Sc", 0.6767, 0.1258, 0.8255], ["O", 0.7182, 0.2635, 0.4881], ["O", 0.5259, 0.749, 0.8888], ["O", 0.0762, 0.6407, 0.5556], ["O", 0.8814, 0.0387, 0.7094], ["O", 0.8743, 0.1973, 0.6508], ["Sc", 0.0148, 0.3742, 0.9005], ["Sc", 0.5763, 0.8777, 0.8422], ["O", 0.4103, 0.8371, 0.9737], ["O", 0.334, 0.1819, 0.7865], ["O", 0.5063, 0.2701, 0.5413], ["Sc", 0.9177, 0.372, 0.681], ["Sc", 0.4067, 0.3822, 0.5076], ["O", 0.0372, 0.2348, 0.9504], ["Sc", 0.3674, 0.9636, 0.6657], ["Sc", 0.7258, 0.8655, 0.5362], ["Sc", 0.8538, 0.4024, 0.5164], ["O", 0.3232, 0.5022, 0.5411], ["O", 0.7315, 0.5001, 0.5429], ["O", 0.2031, 0.9783, 0.7894], ["O", 0.271, 0.0501, 0.5473], ["Sc", 0.8366, 0.833, 0.8183], ["O", 0.3267, 0.3734, 0.6647], ["Sc", 0.3986, 0.6715, 0.8477], ["Sc", 0.3634, 0.4656, 0.6037], ["O", 0.5684, 0.2531, 0.7156], ["Sc", 0.4424, 0.2016, 0.5953], ["O", 0.6747, 0.7712, 0.8064], ["O", 0.7058, 0.71, 0.6369], ["O", 0.7422, 0.5343, 0.8758], ["O", 0.8577, 0.7578, 0.5516], ["Sc", 0.675, 0.6025, 0.7792], ["Sc", 0.1454, 0.1202, 0.916], ["Sc", 0.8656, 0.7795, 0.6124], ["O", 0.8418, 0.2793, 0.7299], ["O", 0.2822, 0.2978, 0.5867], ["O", 0.2536, 0.2702, 0.4939], ["O", 0.6112, 0.4833, 0.7314], ["O", 0.4089, 0.2663, 0.8684], ["O", 0.5299, 0.3327, 0.6247], ["Sc", 0.1028, 0.7559, 0.6607], ["O", 0.7721, 0.4421, 0.6513], ["Sc", 0.3763, 0.8679, 0.9128], ["Sc", 0.1621, 0.9611, 0.5953], ["O", 0.7631, 0.2707, 0.5714], ["O", 0.0847, 0.0229, 0.4734], ["Sc", 0.1573, 0.6387, 0.9243], ["O", 0.171, 0.7408, 0.4866], ["Sc", 0.3312, 0.387, 0.911], ["O", 0.7668, 0.9226, 0.5988], ["O", 0.3916, 0.2722, 0.9512], ["O", 0.3461, 0.8851, 0.4626], ["Sc", 0.9973, 0.0608, 0.6638], ["Sc", 0.0782, 0.0387, 0.8264], ["Sc", 0.6942, 0.5799, 0.6816], ["O", 0.7769, 0.6555, 0.7287], ["O", 0.5987, 0.1819, 0.9627], ["O", 0.8953, 0.3605, 0.4537], ["O", 0.0512, 0.3616, 0.6392], ["O", 0.2772, 0.7277, 0.8928], ["O", 0.8576, 0.3068, 0.8992], ["O", 0.5186, 0.5779, 0.8136], ["O", 0.5323, 0.0289, 0.8041], ["O", 0.5288, 0.5487, 0.5794], ["O", 0.3003, 0.8286, 0.5545], ["Sc", 0.6567, 0.1611, 0.5309], ["Sc", 0.244, 0.6578, 0.5488], ["O", 0.5471, 0.0548, 0.5827], ["O", 0.0037, 0.1842, 0.5384], ["Sc", 0.9422, 0.3638, 0.7828], ["O", 0.0917, 0.1254, 0.6105], ["O", 0.016, 0.026, 0.8881], ["O", 0.2363, 0.5864, 0.6108], ["O", 0.303, 0.4429, 0.835], ["Sc", 0.6105, 0.6146, 0.5249], ["O", 0.9059, 0.8588, 0.9706], ["O", 0.521, 0.5625, 0.66], ["O", 0.6086, 0.0384, 0.6826], ["O", 0.1315, 0.1445, 0.6943], ["O", 0.4814, 0.8567, 0.6349], ["O", 0.0626, 0.9122, 0.5452], ["O", 0.7794, 0.4573, 0.7917], ["O", 0.116, 0.666, 0.983], ["O", 0.3946, 0.3712, 0.4446], ["O", 0.6939, 0.74, 0.4884], ["O", 0.78, 0.0271, 0.5206], ["Sc", 0.7579, 0.2162, 0.9379], ["O", 0.5316, 0.0055, 0.5], ["O", 0.9153, 0.6762, 0.8023], ["O", 0.2536, 0.9916, 0.9424], ["O", 0.6048, 0.3061, 0.8127], ["O", 0.2294, 0.8779, 0.6455], ["O", 0.3708, 0.0236, 0.7234], ["Sc", 0.2535, 0.2709, 0.8332], ["Sc", 0.4994, 0.1647, 0.9084], ["Sc", 0.4504, 0.9292, 0.5493], ["Sc", 0.9873, 0.7149, 0.5109], ["Sc", 0.6239, 0.9569, 0.6285], ["O", 0.0033, 0.8934, 0.6352], ["O", 0.7908, 0.0436, 0.9448], ["O", 0.8255, 0.3644, 0.98], ["O", 0.6577, 0.2105, 0.8834], ["Sc", 0.3548, 0.0144, 0.8219], ["O", 0.0627, 0.7408, 0.7164], ["Sc", 0.904, 0.6007, 0.8589], ["O", 0.1742, 0.2989, 0.8904], ["O", 0.6243, 0.6122, 0.9714], ["Sc", 0.8908, 0.1097, 0.7658]]}, "definitions": "The barrier for holes is the channel's valence edge less the insulator's, and that for electrons is the insulator's conduction edge less the channel's. By our own rule, the glass's valence edge passes over one filled level for every 20 anions, which in oxides usually puts it 0.2 to 0.7 eV under the highest, and with nitrogen can put it further. Its conduction edge passes over up to as many empty levels that are spread over fewer than ten atoms.", "run_times": ["r²SCAN and HSE06 on the channel's crystal in our DFT code (8 atoms): 46 s on 16 vCPUs (Intel Xeon).", "melt, quench and vibrations of the glass with PET-MAD, 6 runs (105 atoms): 959 to 2,937 s each on 4 vCPUs (AMD EPYC, Intel Xeon).", "r²SCAN relaxation of the glass in our DFT code, 6 runs (105 atoms): 75 to 466 s each on 16 vCPUs (AMD EPYC, Intel Xeon).", "levels of the glass in our DFT code, once with HSE06 and twice with dielectric-dependent PBE0, 6 runs (105 atoms): 253 to 497 s each on 16 vCPUs (AMD EPYC).", "melt and quench of the insulator on the channel with PET-MAD, 10 runs (235 atoms): 1,271 to 2,011 s each on 16 vCPUs (AMD EPYC).", "r²SCAN relaxation of the stack in our DFT code, 10 runs (235 atoms): 211 to 607 s each on 16 vCPUs (AMD EPYC, Intel Xeon)."]}